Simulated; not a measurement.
{"formula": "Ba3UZr2O9", "space_group": "P-3m1", "property": "magnetic ground state among collinear orders", "method": {"name": "r²SCAN+U (U = 1 eV on uranium)", "program": "dft", "known_error": "On oxides and halides of Ce and uranium we have tested it on only two measured magnets, which are too few to give its error."}, "notes": ["The moments are spins alone, and a site's is that within a sphere whose radius is about 0.4 of its atom's shortest bond.", "The values with spin–orbit coupling rest on a further run, with no atom moved and the spins started along c. All the others leave it out. A small change in an actinide's spin doesn't show that the coupling matters little.", "The moments on uranium are the spins alone, without the orbital moment, which opposes the spin and is usually as large or larger. The real moments on uranium, and their order, may be quite different, or they may vanish.", "In our tests on UO₂, CeO₂ and CeF₃, the gap in r²SCAN+U was about 1 to 3 eV too narrow (against the measured gaps in Chen and Kaltsoyannis, J. Phys. Chem. C 126, 11426, 2022; Lukens et al., Chemical Science, 2023; and Itoh et al., Journal of Luminescence, 2009).", "With spin–orbit coupling a gap in r²SCAN+U is usually too narrow, so it needn't be nearer the real one than the gap without."], "caution": "Some of these results are doubtful; see the notes after them.", "values": {"magnetic_order": "ferromagnetic", "kind_of_order_is_decided_in_this_method": false, "net_moment_μB_per_formula_unit": 2.0, "magnetisation_T": 0.098, "site_moments_μB": {"U": 1.63}, "with_spin_orbit": {"sizes_of_spin_moments_μB": {"U": 1.54}, "net_spin_moment_μB_per_formula_unit": 1.91}, "without_it_on_the_same_k_points": {"sizes_of_spin_moments_μB": {"U": 1.63}, "net_spin_moment_μB_per_formula_unit": 2.0}, "list_of_orders": [{"order": "spins opposed in none of the U–U pairs at 6.05 Å and all at 7.48 Å", "energy_meV_per_magnetic_atom": -0.1}, {"order": "parallel spins", "energy_meV_per_magnetic_atom": 0}, {"order": "spins opposed in 2/3 of the U–U pairs at 6.05 Å and none at 7.48 Å", "energy_meV_per_magnetic_atom": 0.3}, {"order": "spins opposed in 2/3 of the U–U pairs at 6.05 Å and all at 7.48 Å", "energy_meV_per_magnetic_atom": 0.4}]}, "structure": {"cell": {"a": 6.05, "c": 7.478}, "sites": [["Ba", "1a", 0, 0, 0], ["Ba", "2d", "1/3", "2/3", 0.3236], ["U", "1b", 0, 0, 0.5], ["Zr", "2d", "1/3", "2/3", 0.8395], ["O", "3e", 0.5, 0, 0], ["O", "6i", 0.1712, 0.8288, 0.6776]], "relaxed_in": "r²SCAN+U (U = 1 eV on uranium)", "starting_structure": "a calculated one from the Alexandria database"}, "ground_state": {"method": "r²SCAN+U", "program": "dft", "energy_above_hull_meV_per_atom": 20}, "notes_on_the_results": {"notes": ["By their coarse meshes of k-points, the list's energies can be several meV off.", "The lowest orders that were compared lie within 1 meV per magnetic atom of each other, so in this method the crystal would order only below about 10 K, if at all, unless other pairs of spins couple more strongly.", "The magnetic order is undecided, since the lowest states are too close to rank with confidence. One of them has opposed spins and no net moment, and the values are for another.", "No state is clearly lower than this one, of those found from five collinear starts. The list's distances and energies, per U, are from rougher runs with fewer k-points, on the structure relaxed from parallel spins. With the full k-points, and relaxed only where that promised a gain, the best other state lies 0.1 meV per U lower. That is so slight that parallel spins are shown by convention. The gap depends on the order: in r²SCAN+U and on the same k-points, another state, with opposed spins and no net moment, has a gap that is 0.06 eV wider. In the rougher runs, an opposed order at +0.3 meV per U has a gap in r²SCAN+U that is 0.15 eV wider than parallel spins'. The list leaves out the state without moments, which lies at +694.", "The electrons with a U may settle in several states, and this is the lowest that a search found in this cell. A run that starts from free atoms' orbitals, with high parallel spins, ends instead in a metal. That lies 27 meV per atom above the lowest state that a search of the orbitals finds, with both on a starting guess that a learned potential had relaxed and DFT hadn't."]}}